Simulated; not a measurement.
{"formula": "K5OIBr2", "space_group": "Immm", "property": "electric field gradients and quadrupole couplings", "method": {"name": "r²SCAN+rVV10", "program": "dft", "known_error": "In our tests on 74 crystals, 83 quadrupole couplings of various elements lay typically 10% from the measured ones, and within 25% four times in five, though small ones can be far off."}, "notes": ["The gradients are for atoms at rest. Vzz is the tensor's principal value of largest size. A coupling is the size of eQVzz/h, for the isotope's tabulated quadrupole moment Q (Stone, IAEA, INDC(NDS)-0833, 2021). A site's number counts its element's sites in the structure's order.", "Spin–orbit coupling is left out, which can move the gradients at and beside I. In our tests it moved some heavy elements' by next to nothing, and Bi's in Bi₂Se₃ by over half.", "The remaining notes are on the crystal's structure and ground state.", "The gap in r²SCAN+rVV10 is typically 20 to 30% too narrow, by our tests."], "caution": "Some of these results are doubtful; see the notes after them.", "structure": {"cell": {"a": 5.093, "b": 7.579, "c": 15.389}, "sites": [["K", "2a", 0, 0, 0], ["K", "8l", 0, 0.269, 0.3776], ["O", "2b", 0, 0.5, 0.5], ["I", "2d", 0.5, 0, 0.5], ["Br", "4i", 0, 0, 0.2117]], "relaxed_in": "r²SCAN+rVV10", "starting_structure": "a calculated one from the Alexandria database"}, "values": {"sites": {"K1": {"Vzz_1e21_V_per_m2": -9.17, "asymmetry": 0.28, "isotope": "39K", "quadrupole_coupling_size_MHz": 13.4, "highest_NQR_line_MHz": 6.77}, "K2": {"Vzz_1e21_V_per_m2": -4.58, "asymmetry": 0.15, "isotope": "39K", "quadrupole_coupling_size_MHz": 6.67, "highest_NQR_line_MHz": 3.35}, "O": {"Vzz_1e21_V_per_m2": -1.35, "asymmetry": 0.9, "isotope": "17O", "quadrupole_coupling_size_MHz": 0.833, "highest_NQR_line_MHz": 0.224}, "I": {"Vzz_1e21_V_per_m2": 3.46, "asymmetry": 0.71, "isotope": "127I", "quadrupole_coupling_size_MHz": 57.5, "highest_NQR_line_MHz": 16.0}, "Br": {"Vzz_1e21_V_per_m2": 0.85, "asymmetry": 0.96, "Vzz_axis": "along a", "isotope": "79Br", "quadrupole_coupling_size_MHz": 6.33, "highest_NQR_line_MHz": 3.62}}}, "ground_state": {"method": "r²SCAN+rVV10", "program": "dft", "energy_above_hull_meV_per_atom": 6, "magnetic_order": "none"}, "notes_on_the_results": {"notes": ["By Löwdin's projections, Br's p orbital along the axis of Vzz holds 1.93 electrons, and the two across it 1.93 each on average. These counts move charge from anions to cations, so they compare only between sites with like neighbours, and to about 0.03 electron. In our tests an imbalance of under 0.2 electron followed the gradient poorly.", "Where the asymmetry is near 1, Vzz's sign and axis say little."]}, "run_times": {"this_property": ["r²SCAN+rVV10 single point with electric field gradients (9 atoms, 135 k-points): 19 s on 4 vCPUs (Intel Xeon).", "r²SCAN+rVV10 single point (9 atoms, 135 k-points): 29 s on 4 vCPUs (Intel Xeon).", "Together these used 3.2 vCPU-minutes."]}}